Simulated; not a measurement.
{"formula": "BaNiF4", "space_group": "Cmc2_1", "property": "electronic permittivity and Born charges", "method": {"name": "HSE06 perturbation theory, with the ions held, on the structure from r²SCAN+U (U = 2.4 eV on Ni), in its magnetic order and averaged over that order's domains", "program": "dft", "known_error": "In our tests of HSE06 on 15 magnetic insulators, beside four in which it gave no value or didn't finish, the electronic permittivity was typically 6% from the measured one, and no crystal's mean error was much over 10%, except in two compounds of Eu, whose values were 20 and 51% too high."}, "notes": ["The indices and the reflectance, at normal incidence, hold well below the gap and above the vibrations, and the polarisability is by Clausius and Mossotti's relation. A single permittivity is a mean over directions, and the single index and the reflectance follow from the mean electronic permittivity. The principal indices are listed lowest first, and the birefringence is their spread.", "Tensors have x along a and y in the plane of a and b, and a Born tensor is that of the atom at its site's listed position, with a row for each direction of the field. An element's sites are numbered in the structure's order.", "The structure's stability wasn't tested in HSE06.", "The remaining notes are on the crystal's structure and ground state.", "In our tests on five chlorides and bromides, the gap in r²SCAN with a U was up to 1.5 eV too narrow. We have tested no fluoride, whose gap may be several eV too narrow.", "r²SCAN+U can choose the wrong magnetic order, or give one to a crystal that really has none."], "structure": {"cell": {"a": 4.171, "b": 14.468, "c": 5.801}, "sites": [["Ba", "4a", 0, 0.1453, 0], ["Ni", "4a", 0, 0.4117, 0.0376], ["F", "4a", 0, 0.0803, 0.542], ["F", "4a", 0, 0.3014, 0.2375], ["F", "4a", 0, 0.3318, 0.7663], ["F", "4a", 0, 0.4739, 0.3517]], "relaxed_in": "r²SCAN+U (U = 2.4 eV on Ni)", "starting_structure": "a measured one from the Crystallography Open Database"}, "values": {"electronic_permittivity": 2.39, "refractive_index": 1.55, "principal_refractive_indices": [1.523, 1.549, 1.563], "birefringence": 0.04, "reflectance_below_the_gap": 0.046, "electronic_polarisability_Å3_per_formula_unit": 6.61, "electronic_permittivity_tensor": [[2.44, 0, 0], [0, 2.32, 0], [0, 0, 2.4]], "born_charges_e": [{"site": "Ba", "mean": 2.66, "tensor": [[2.85, 0, 0], [0, 2.46, 0.2], [0, 0.17, 2.67]]}, {"site": "Ni", "mean": 2.12, "tensor": [[2.14, 0, 0], [0, 2.03, -0.05], [0, -0.04, 2.2]]}, {"site": "F1", "mean": -1.19, "tensor": [[-1.75, 0, 0], [0, -0.81, -0.08], [0, -0.07, -1.02]]}, {"site": "F2", "mean": -1.22, "tensor": [[-1.1, 0, 0], [0, -1.38, -0.05], [0, -0.06, -1.18]]}, {"site": "F3", "mean": -1.21, "tensor": [[-1.21, 0, 0], [0, -1.02, -0.14], [0, -0.12, -1.39]]}, {"site": "F4", "mean": -1.16, "tensor": [[-0.93, 0, 0], [0, -1.28, -0.33], [0, -0.36, -1.27]]}]}, "ground_state": {"method": "r²SCAN+U", "program": "dft", "energy_above_hull_meV_per_atom": 2, "magnetic_order": "antiferromagnetic"}, "run_times": {"this_property": ["HSE06 single point (24 atoms, 8 k-points, spin-polarised): 28 s on 16 vCPUs (AMD EPYC).", "HSE06 DFPT permittivity and Born charges with their ground state (24 atoms, 8 k-points, spin-polarised): 13 min on 16 vCPUs (AMD EPYC).", "Together these used 3.5 vCPU-hours."]}}